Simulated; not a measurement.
{"formula": "Zr3O3N2", "space_group": "Cm", "property": "band gap", "method": {"name": "HSE06, without phonons or spin–orbit coupling, but for the values that name the coupling", "program": "dft"}, "notes": ["HSE06's band edges were sought on its k-mesh, at points where the ground state's bands lie at or near their edges, and where its own levels pointed to a narrower gap. So a place that symmetry doesn't fix is usually taken from those bands, and is only rough.", "Coordinates of k are in the reciprocal axes of the conventional cell."], "caution": "The crystal's structure or ground state is in some doubt; see the notes after the results.", "structure": {"cell": {"a": 10.695, "b": 4.01, "c": 10.71, "beta": 90.59}, "sites": [["Zr", "2a", 0, 0, 0], ["Zr", "2a", 0.0063, 0, 0.3839], ["Zr", "2a", 0.045, 0, 0.6924], ["Zr", "2a", 0.6716, 0, 0.193], ["Zr", "2a", 0.7194, 0, 0.5], ["Zr", "2a", 0.7266, 0, 0.8834], ["O", "2a", 0.1098, 0, 0.1952], ["O", "2a", 0.171, 0, 0.8634], ["O", "2a", 0.6166, 0, 0.7005], ["O", "2a", 0.8183, 0, 0.3289], ["O", "2a", 0.8206, 0, 0.0631], ["O", "2a", 0.9075, 0, 0.5561], ["N", "2a", 0.1601, 0, 0.5226], ["N", "2a", 0.565, 0, 0.3633], ["N", "2a", 0.5686, 0, 0.0188], ["N", "2a", 0.9092, 0, 0.8292]], "relaxed_in": "r²SCAN", "starting_structure": "a calculated one from the Materials Project"}, "values": {"band_gap_eV": 4.02, "gap_type": "indirect", "valence_top_at": "near k = (1, 0.23, −0.06)", "conduction_bottom_at": "zone-boundary point k = (1, 0, −0.5)", "least_direct_gap_eV": 4.27, "least_direct_gap_at": "near k = (0.75, 0, 0.28)", "band_gap_with_spin_orbit_eV": 4.01}, "ground_state": {"method": "r²SCAN", "program": "dft", "energy_above_hull_meV_per_atom": 37, "band_gap_eV": 3.2, "magnetic_order": "none"}, "notes_on_the_results": {"notes": ["The gap with spin–orbit coupling is HSE06's, less the 0.01 eV that the coupling takes from the gap in r²SCAN on this structure.", "The remaining notes are on the crystal's structure and ground state.", "Another structure of this formula, one from the Materials Project in space group Cm too but with its atoms arranged differently, lies 34 meV per atom below the crystal."], "on_the_method": {"known_error": "In our tests on crystals other than halides to which it gave 4 to 6 eV, HSE06 missed 14 measured band gaps by 0.4 eV on average, nearly always too narrow, and 28 edges of absorption by as much, either way."}}, "run_times": {"this_property": ["HSE06 single point with band energies (16 atoms, 24 k-points, bands at 7 k-points): 29 s on 16 vCPUs (AMD EPYC).", "r²SCAN+SOC single point with band energies (16 atoms, 48 k-points, with a search for the band edges over many further k-points): 51 s on 16 vCPUs (AMD EPYC).", "Together these used 21 vCPU-minutes.", "Of these, the runs added for a study of the band edges with spin–orbit coupling (methods run: r²SCAN+SOC) used 14 vCPU-minutes.", "A calculation may also rest on runs that weren't added for it."]}}